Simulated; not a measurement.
{"formula": "AgNiPdF6", "space_group": "P4_2nm", "property": "magnetocrystalline anisotropy and orbital moments", "method": {"name": "r²SCAN with spin–orbit coupling, by second variation with a local stand-in for r²SCAN's exchange–correlation kernel in the spins' response", "program": "dft", "known_error": "On 20 ferromagnetic metals in our tests, given their measured structures and orders, it had the measured easy direction for 15 and the anisotropy constant within a factor of two for 10, but another order can reverse its sign."}, "notes": ["These values belong to the calculated collinear order, which may well not be the real one, and another order would have others.", "The finest k-mesh has 1,728 points, with 134 empty bands and a smearing of 0.1 eV.", "An element's sites are numbered as they come in the structure.", "The remaining notes are on the crystal's structure and ground state.", "r²SCAN+U can choose the wrong magnetic order, or give one to a crystal that really has none."], "caution": "The crystal's structure or ground state is in some doubt; see the notes after the results.", "values": {"anisotropy_constant_MJ_per_m3": null}, "structure": {"cell": {"a": 4.843, "c": 10.087}, "sites": [["Ag", "2a", 0, 0, 0], ["Ni", "2a", 0, 0, 0.335], ["Pd", "2a", 0, 0, 0.6712], ["F", "4c", 0.1863, 0.1863, 0.4976], ["F", "4c", 0.1957, 0.1957, 0.186], ["F", "4c", 0.2127, 0.2127, 0.8257]], "relaxed_in": "r²SCAN+U (U = 2.4 eV on Ni)", "starting_structure": "a calculated one from the Alexandria database"}, "ground_state": {"method": "r²SCAN+U", "program": "dft", "energy_above_hull_meV_per_atom": 72, "magnetic_order": "ferrimagnetic", "kind_of_order_is_decided_in_this_method": false}, "notes_on_the_results": {"notes": ["None of the figures below is given as a value, since it is an oxide or a halide that comes out as a metal, which is often false and then spoils the anisotropy.", "Spin–orbit coupling is added to the collinear state by second variation. In r²SCAN the spin moments within atomic spheres are Ag 0.42, Ni 1.72, Pd −1.17, F1 0.05 μB. This calculation leaves out the U, so its moments and gap differ from the ground state's. The net spin moment gives μ₀M = 0.10 T. The magnetic atoms are taken to be those of Ni and Pd.", "The spins come out lying in the plane at right angles to c. Along c they cost 0.390 meV per magnetic atom more, so K = −1.06 MJ/m³, to within about 0.03 from the k-points and their smearing.", "Orbital moments within atomic spheres, in second variation, with the spins along c and then along a, and positive where parallel to the atom's spin: Ag 0.112 and 0.076; Ni 0.084 and 0.083; Pd 0.149 and 0.156; F1 −0.004 and −0.001 μB.", "In the calculated order, spins are opposed in all of the Ni–Pd pairs at 3.39 Å and in all at 3.80 Å. The real crystal's pattern can be another.", "The remaining notes are on the crystal's structure and ground state.", "The magnetic order is undecided, since the lowest states are too close to rank with confidence.", "The crystal comes out as a metal with its U, which suits insulators: a U favours moments, and an order of charges or orbitals that would open a gap can be missed."]}, "run_times": {"this_property": ["r²SCAN single point with force-theorem magnetic anisotropy, 2 runs (18 atoms, 216 k-points, spin-polarised): 84 s and 4.1 min (1,728-point k-mesh for the non-self-consistent bands) on 16 vCPUs (AMD EPYC).", "pymatgen, Ewald sums of magnetic dipoles: 1 s on 4 vCPUs (AMD EPYC).", "Together these used 89 vCPU-minutes."]}}